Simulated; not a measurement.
{"formula": "Co2NiPt", "space_group": "Pmma", "property": "magnetocrystalline anisotropy and orbital moments", "method": {"name": "r²SCAN with spin–orbit coupling, in the projected form, by second variation, summed by tetrahedra", "program": "dft", "known_error": "On 20 ferromagnetic metals in our tests, given their measured structures and orders, it had the measured easy direction for 16 and the anisotropy constant within a factor of two for 10, but another order can reverse its sign. r²SCAN has no unique form for spins that can tilt. On 60 random magnets with small cells, in the DFT code but with smearing, older PAW data and coarser k-meshes, the spin–orbit part in its multicollinear form, which we trust less, differed from the projected form's by a median of 21%, and had the other sign for 6. In the projected form, second variation came within 10% of self-consistent runs for 56 of the 58 of those that had both."}, "notes": ["The anisotropy field is 2K/M, the magnetic hardness is √(K/μ₀M²), and the bound on the energy product is for a coercivity as large as that field.", "With so heavy an element, second variation can be a third off a self-consistent result.", "The anisotropy is for 0 K, and includes the dipolar energy. We haven't tested the orbital moments against measurements.", "An element's sites are numbered as they come in the structure.", "The remaining notes are on the crystal's structure and ground state.", "r²SCAN puts the magnetic metals Cr, Fe and Co too low in energy beside many of their compounds, so one that has been made can seem unstable, most of all where that element is among its competing phases.", "r²SCAN can give a metal moments that are too large, or that the real one lacks, and can choose the wrong order."], "structure": {"cell": {"a": 3.668, "b": 3.589, "c": 7.277}, "sites": [["Co", "2e", 0.25, 0, 0.113], ["Co", "2f", 0.25, 0.5, 0.8851], ["Ni", "2e", 0.25, 0, 0.6376], ["Pt", "2f", 0.25, 0.5, 0.3633]], "relaxed_in": "r²SCAN", "starting_structure": "a calculated one from the Alexandria database"}, "values": {"anisotropy_constant_MJ_per_m3": 1.92, "anisotropy_energy_meV_per_magnetic_atom": 0.19, "easy_axis": "a", "hard_axis": "b", "direction_is_clear_of_the_k_point_error": true, "anisotropy_field_T": 4.0, "magnetic_hardness_parameter": 1.28, "bound_on_the_energy_product_kJ_per_m3": 290, "spin_magnetisation_T": 1.21, "orbital_moments_μB": {"spins along a": {"Co1": 0.066, "Co2": 0.069, "Ni": 0.026, "Pt": 0.106}, "spins along c": {"Co1": 0.081, "Co2": 0.075, "Ni": 0.009, "Pt": 0.104}}}, "ground_state": {"method": "r²SCAN", "program": "dft", "energy_above_hull_meV_per_atom": 44, "magnetic_order": "ferromagnetic"}, "notes_on_the_results": {"notes": ["Spin–orbit coupling is added to the collinear state by second variation. In r²SCAN the spin moments within atomic spheres are Co1 2.07, Co2 2.03, Ni 0.81, Pt 0.36 μB. The magnetic atoms are taken to be those of Co1, Co2 and Ni.", "The easiest direction is a. Spins along c cost 0.191 meV per magnetic atom more, and along b, the hardest, 0.210. The barrier between the first two is K = 1.92 MJ/m³, to within about 0.12 from the k-points and how they are summed.", "In meV per magnetic atom, the energy along c less that along a is made of +0.168 from spin–orbit coupling in second variation with smearing, +0.007 from removing the smearing and +0.016 from the dipolar fields between the atoms (without a sample's shape). Half the change in each element's spin–orbit energy is Co −0.025, Ni +0.058, Pt +0.130. That splits what two elements cause together equally between them, and would add up to the first part if second order were exact.", "Orbital moments are means over a site's atoms, projected on orthogonalised (Löwdin) atomic orbitals, in second variation, and positive where parallel to the atom's spin.", "The dipolar part is summed over the spin density of the run without spin–orbit coupling. It leaves out each atom's field on itself, taking an atom to be all the points that lie nearest to it.", "In its projected form, r²SCAN sees the spin density only along the direction that is being tested, so a tilt of the spins away from that direction has no exchange field.", "The finest k-mesh has 11,664 points. The directions' energies are summed on it by tetrahedra, which have no smearing but converge more slowly with the k-mesh. The density, the spin and orbital moments and the elements' shares have a Gaussian smearing of 0.1 eV. The PAW data and the cutoff, of 627 eV, are the defaults of the DFT code.", "The remaining notes are on the crystal's structure and ground state.", "The crystal lies 44 meV per atom above another structure of this formula, one from our own calculations in space group Cmcm."]}, "run_times": {"this_property": ["r²SCAN single point (8 atoms, 432 k-points, spin-polarised): 92 s on 4 vCPUs (Intel Xeon).", "NumPy and SciPy, dipolar sum over the spin density: 9 s on 4 vCPUs (Intel Xeon).", "r²SCAN single point with force-theorem magnetic anisotropy, continued from the converged state, 2 runs (8 atoms, 432 k-points, spin-polarised): 14 min (3,456-point k-mesh for the non-self-consistent bands) and 28 min (11,664-point k-mesh for the non-self-consistent bands) on 4 vCPUs (Intel Xeon).", "Together these used 2.9 vCPU-hours."]}}